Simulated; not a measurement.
{"formula": "Pb3Bi2S6", "space_group": "Cmcm", "property": "relaxed structure and ground state", "method": {"name": "r²SCAN0", "program": "dft", "in_general": "The crystal is relaxed with density functional theory in a plane-wave PAW code, using r²SCAN0, a hybrid of r²SCAN with a quarter of exact exchange, with spin. DFT starts from a learned potential's guess (PET-MAD or PET-OMat) where that lies near the starting structure, and from the starting structure too where the guess goes far. A few collinear magnetic orders are tried wherever a moment survives, and the relaxation keeps the starting symmetry unless such an order lowers it. All this is at 0 K, for perfectly ordered crystals, without zero-point energy, spin–orbit coupling, a Hubbard U or long-range dispersion forces. Here r²SCAN relaxes each crystal first and searches its magnetic orders. r²SCAN0 then relaxes it again on a coarser k-mesh, and its energy is corrected to the usual mesh by the change that r²SCAN shows between the two. In HSE06, where we tested it, that leaves an error of about 2 meV per atom in an insulator, and up to 20 in a metal. Where both functionals give a crystal no moments and a gap of over 0.15 eV, and r²SCAN shows that the coarser mesh displaces its structure, that is corrected in the same way.", "caveats": ["Here k is in the reciprocal axes of the conventional cell. r²SCAN0 is meant for wide gaps. In our tests, those that it put under 5 eV were 0.8 eV too wide on average.", "Spin–orbit coupling, which is left out, may narrow this gap. In our tests on 266 insulators with bismuth, pooled over methods from PBE and r²SCAN to hybrids and G₀W₀, it took 0.45 eV off the gap in the median, and up to 1.7.", "The real crystal has Pb and Bi mixed almost equally on two sites. This is an ordered model of it, with Bi on the one that it seems to prefer."]}, "values": {"volume_Å3_per_atom": 26.08, "density_g_per_cm3": 7.13, "formation_energy_eV_per_atom": -0.524, "band_gap_eV": 2.0, "least_direct_gap_eV": 2.0, "magnetic_order": "none"}, "structure": {"cell": {"a": 4.096, "b": 13.476, "c": 20.788}, "sites": [["Pb", "4c", 0, 0.1926, 0.25], ["Bi", "8f", 0, 0.0847, 0.6322], ["Pb", "8f", 0, 0.3578, 0.5492], ["S", "4a", 0, 0, 0], ["S", "4c", 0, 0.8349, 0.25], ["S", "8f", 0, 0.2706, 0.1086], ["S", "8f", 0, 0.4551, 0.6627]], "relaxed_in": "r²SCAN0", "starting_structure": "a guess, made by exchanging Pb and Bi on two sites of an entry of the Crystallography Open Database", "before_relaxation": {"space_group": "Cmcm", "cell": {"a": 4.09, "b": 13.58, "c": 20.51}, "sites": [["Pb", "4c", 0, 0.1632, 0.25], ["Bi", "8f", 0, 0.082, 0.6428], ["Pb", "8f", 0, 0.3622, 0.5441], ["S", "4a", 0, 0, 0], ["S", "4c", 0, 0.81, 0.25], ["S", "8f", 0, 0.275, 0.087], ["S", "8f", 0, 0.457, 0.673]]}}, "notes_on_the_results": {"notes": ["Relaxed Pb₃Bi₂S₆: space group Cmcm, 22 atoms in the primitive cell, 26.08 Å³ per atom, 7.13 g/cm³", "Neighbours: Pb1 has 8 S (2 at 2.81, 2 at 3.12 and 4 at 3.38 Å). Bi has 6 S at 2.68 to 2.98 Å [BiS₆ octahedron, uneven bonds, angles 83 to 96°]. Pb2 has 5 S (1 at 2.70, 2 at 2.95 and 2 at 2.98 Å) [PbS₅ square pyramid; 1 more S at 3.48 Å]. S1 has 2 Bi at 2.98 Å and 4 Pb at 2.98 Å. S2 has 2 Bi at 2.68 Å and 2 Pb at 2.81 Å. S3 has 2 Bi at 2.87 Å and 3 Pb (2 at 2.95 and 1 at 3.12 Å). S4 has 3 Pb (1 at 2.70 and 2 at 3.38 Å) and 2 Bi at 2.77 Å.", "DFT ends in this structure both from the starting structure and from a learned potential's guess. Those two relaxations were in r²SCAN, from whose result r²SCAN0 went on.", "Formation energy: −0.524 eV per atom, from fcc Pb (space group Fm-3m), rhombohedral Bi (space group R-3m) and orthorhombic S₈ (space group Fddd).", "Magnetism: no moments.", "r²SCAN had relaxed the crystal to 26.28 Å³ per atom.", "Band gap (r²SCAN0): 2.00 eV, direct, at the zone-boundary point k = (0, 1, 0). Spin–orbit coupling, which is left out, may narrow this gap. In our tests on 266 insulators with bismuth, pooled over methods from PBE and r²SCAN to hybrids and G₀W₀, it took 0.45 eV off the gap in the median, and up to 1.7. On this structure r²SCAN's gap is 0.99 eV, and direct. Here k is in the reciprocal axes of the conventional cell. r²SCAN0 is meant for wide gaps. In our tests, those that it put under 5 eV were 0.8 eV too wide on average."]}, "run_times": {"this_calculation": ["The learned potential PET-MAD, first guess at the structure, which DFT may not use (22 atoms): 9 s on 4 vCPUs (Intel Xeon).", "r²SCAN single point, 3 runs (22 atoms): from 13 s (20 k-points) to 33 s (24 k-points, spin-polarised) on 4 vCPUs (AMD EPYC), summing to 78 s.", "r²SCAN single point (22 atoms, 96 k-points): 13 s on 16 vCPUs (Intel Xeon).", "r²SCAN relaxation, 5 runs (22 atoms): from 8 s (24 k-points, 5 steps) to 15 s (40 k-points, 7 steps) on 16 vCPUs, summing to 56 s.", "r²SCAN0 relaxation (22 atoms, 20 k-points, 9 steps): 3.8 min on 32 vCPUs (Intel Xeon).", "r²SCAN single point with band energies, 2 runs (22 atoms, 48 k-points): 10 s (bands at 23 k-points) and 19 s (bands at 62 k-points) on 16 vCPUs (Intel Xeon).", "r²SCAN0 single point (22 atoms, 20 k-points): 46 s on 32 vCPUs (Intel Xeon).", "r²SCAN0 single point with band energies (22 atoms, 20 k-points, bands at 5 k-points): 72 s on 32 vCPUs (Intel Xeon).", "Together these used 3.6 vCPU-hours."]}}